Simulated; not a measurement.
{"formula": "CsGeAsTe3", "space_group": "P2_1/m", "property": "electric field gradients and quadrupole couplings", "method": {"name": "r²SCAN+rVV10", "program": "dft", "known_error": "In our tests on 74 crystals, 83 quadrupole couplings of various elements lay typically 10% from the measured ones, and within 25% four times in five, though small ones can be far off."}, "notes": ["The gradients are for atoms at rest. Vzz is the tensor's principal value of largest size. A coupling is the size of eQVzz/h, for the isotope's tabulated quadrupole moment Q (Stone, IAEA, INDC(NDS)-0833, 2021). A site's number counts its element's sites in the structure's order.", "Spin–orbit coupling is left out, which can move the gradients at and beside Te. In our tests it moved some heavy elements' by next to nothing, and Bi's in Bi₂Se₃ by over half.", "The remaining notes are on the crystal's structure and ground state.", "Without spin–orbit coupling, a narrow gap in r²SCAN+rVV10 of a compound of Sb, Te, Hg or Tl can be too wide as well as too narrow."], "caution": "Some of these results are doubtful; see the notes after them.", "values": {"sites": {"Cs": {"Vzz_1e21_V_per_m2": 6.66, "asymmetry": 0.91, "isotope": "133Cs", "quadrupole_coupling_size_MHz": 0.552, "highest_NQR_line_MHz": 0.108}, "Ge": {"Vzz_1e21_V_per_m2": -6.25, "asymmetry": 0.13, "isotope": "73Ge", "quadrupole_coupling_size_MHz": 29.6, "highest_NQR_line_MHz": 4.93}, "As": {"Vzz_1e21_V_per_m2": -2.33, "asymmetry": 0.66, "Vzz_axis": "at 26° to its shortest bond (to Te)", "isotope": "75As", "quadrupole_coupling_size_MHz": 17.5, "highest_NQR_line_MHz": 9.36}, "Te1": {"Vzz_1e21_V_per_m2": 13.5, "asymmetry": 0.55}, "Te2": {"Vzz_1e21_V_per_m2": 13.5, "asymmetry": 0.38}, "Te3": {"Vzz_1e21_V_per_m2": 15.5, "asymmetry": 0.99}}}, "structure": {"cell": {"a": 9.597, "b": 4.142, "c": 11.658, "beta": 113.77}, "sites": [["Cs", "2e", 0.0483, 0.25, 0.275], ["Ge", "2e", 0.432, 0.25, 0.5501], ["As", "2e", 0.5178, 0.25, 0.1496], ["Te", "2e", 0.3098, 0.25, 0.9059], ["Te", "2e", 0.6488, 0.25, 0.7845], ["Te", "2e", 0.7474, 0.25, 0.4195]], "relaxed_in": "r²SCAN+rVV10", "starting_structure": "a calculated one from the Alexandria database"}, "ground_state": {"method": "r²SCAN+rVV10", "program": "dft", "energy_above_hull_meV_per_atom": 60, "magnetic_order": "none"}, "notes_on_the_results": {"notes": ["By Löwdin's projections, As's p orbital along the axis of Vzz holds 0.98 electrons, and the two across it 0.97 each on average. These counts move charge from anions to cations, so they compare only between sites with like neighbours, and to about 0.03 electron. In our tests an imbalance of under 0.2 electron followed the gradient poorly.", "Where the asymmetry is near 1, Vzz's sign and axis say little."]}, "run_times": {"this_property": ["r²SCAN+rVV10 single point with electric field gradients (12 atoms, 120 k-points): 23 s on 16 vCPUs (Intel Xeon).", "r²SCAN+rVV10 single point (12 atoms, 120 k-points): 19 s on 16 vCPUs (Intel Xeon).", "Together these used 11 vCPU-minutes."]}}